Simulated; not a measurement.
{"formula": "Cs2PdH4F10", "space_group": "P2_1/c", "property": "band gap", "method": {"name": "HSE06, without phonons or spin–orbit coupling, but for the values that name the coupling", "program": "dft", "known_error": "We have no test on such crystals, and in our tests on nine compounds of Pd, Pt or Ir without moments, none an oxide, fluoride or chloride, HSE06 missed the measured gap by 0.3 eV on average, either way."}, "notes": ["If this gap lies between the filled and the empty d levels of Pd, excitations within that shell can absorb light far below it.", "Coordinates of k are in the reciprocal axes of the conventional cell."], "structure": {"cell": {"a": 7.813, "b": 6.959, "c": 10.296, "beta": 115.42}, "sites": [["Cs", "4e", 0.3645, 0.2177, 0.834], ["Pd", "2a", 0, 0, 0], ["H", "4e", 0.1822, 0.6036, 0.0046], ["H", "4e", 0.2254, 0.6996, 0.7686], ["F", "4e", 0.0131, 0.7379, 0.9468], ["F", "4e", 0.0455, 0.5809, 0.6907], ["F", "4e", 0.2679, 0.0239, 0.0642], ["F", "4e", 0.2866, 0.5155, 0.037], ["F", "4e", 0.3428, 0.7327, 0.3172]], "relaxed_in": "r²SCAN", "starting_structure": "a guess, made by putting other elements into another crystal's structure, and relaxing or resizing it with learned potentials"}, "values": {"band_gap_eV": 4.41, "gap_type": "direct", "valence_top_at": "Γ", "conduction_bottom_at": "Γ", "least_direct_gap_eV": 4.41, "band_gap_with_spin_orbit_eV": 4.35}, "ground_state": {"method": "r²SCAN", "program": "dft", "energy_above_hull_meV_per_atom": 0, "band_gap_eV": 2.63, "magnetic_order": "none"}, "notes_on_the_results": {"notes": ["The conduction bands are as low at the zone-boundary point k = (0.5, 0, 0), to within 0.01 eV.", "The gap with spin–orbit coupling is HSE06's, less the 0.06 eV that the coupling takes from the gap in r²SCAN on this structure."]}, "run_times": {"this_property": ["HSE06 single point with band energies (34 atoms, 24 k-points, bands at 5 k-points): 36 s on 32 vCPUs (Intel Xeon).", "r²SCAN+SOC single point with band energies (34 atoms, 24 k-points, with a search for the band edges over many further k-points): 41 s on 16 vCPUs (Intel Xeon).", "Together these used 30 vCPU-minutes.", "Of these, the runs added for a study of the band edges with spin–orbit coupling (methods run: r²SCAN+SOC) used 11 vCPU-minutes.", "A calculation may also rest on runs that weren't added for it."]}}